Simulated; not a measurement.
{"formula": "BaSrPt4Sn2", "space_group": "P-6m2", "property": "Bader charges", "method": {"name": "r²SCAN, with Bader's analysis of the density", "program": "our DFT code", "known_error": "In our tests on over 100 crystals, our DFT code's and VASP's mean charges of an element differed by 0.01 e in the median, and by about 0.3 e at most, in perchlorates, where our DFT code's match a calculation with all the electrons."}, "notes": ["A Bader charge is not an oxidation state: in a salt it's usually smaller, and in an alloy it also counts how the atoms share the space.", "Our own script averages the atoms' charges, and gives any maximum of the density on a bond between two like atoms of a non-metal or metalloid to those atoms.", "Electrons between the atoms, as in an electride, count as an atom's unless the density has a maximum there.", "The values leave out spin–orbit coupling."], "values": {"mean_charges_e": {"Ba": 1.35, "Sr": 1.46, "Pt": -0.99, "Sn": 0.58}, "mean_basin_volumes_Å3": {"Ba": 27.9, "Sr": 19.7, "Pt": 26.5, "Sn": 22.8}}, "structure": {"cell": {"a": 4.593, "c": 10.91}, "sites": [["Ba", "1a", 0, 0, 0], ["Sr", "1d", "1/3", "2/3", 0.5], ["Pt", "2g", 0, 0, 0.3062], ["Pt", "2h", "1/3", "2/3", 0.2117], ["Sn", "2i", "2/3", "1/3", 0.2586]], "relaxed_in": "r²SCAN", "starting_structure": "a calculated one from the Open Quantum Materials Database"}, "ground_state": {"method": "r²SCAN", "program": "our DFT code", "energy_above_hull_meV_per_atom": 101, "magnetic_order": "none"}, "run_times": {"this_property": ["Our DFT code, r²SCAN single point with Bader charges (8 atoms, 605 k-points): 46 s on 4 vCPUs (Intel Xeon)."]}}